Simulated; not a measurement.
{"formula": "Hg2CdS3", "space_group": "Cc", "property": "vacancy", "of": {"defect": "Cd vacancy", "charge": 0}, "method": {"name": "r²SCAN+rVV10 supercell, relaxed in a fixed cell", "program": "dft", "known_error": "In 25 pure metals the vacancy's energy was 0.3 eV from the measured one on average and up to 1.1 eV off, and five vacancies other than O's in compounds with a gap were 0.2 to 1.1 eV too low; no alloy or metallic compound was checked, and of magnetic compounds only two oxides, whose O vacancies were 0.3 and 0.9 eV too high."}, "notes": ["It is in a supercell of 60 atoms that repeats every 11.8 Å.", "In the compound the chemical potential of Cd is at most its element's, and wherever it is lower, the vacancy costs less by as much.", "Only the neutral defect was calculated, though in a crystal with a gap a charged one may cost less.", "The values leave out spin–orbit coupling."], "caution": "Some of these results are doubtful; see the notes after them.", "structure": {"cell": {"a": 7.2, "b": 12.468, "c": 7.207, "beta": 109.52}, "sites": [["Hg", "4a", 0.0004, 0.0831, -0.0008], ["Hg", "4a", 0, 0.2507, 0.5], ["Cd", "4a", 0.4993, 0.0834, 0.4988], ["S", "4a", 0.3727, 0.4163, 0.1234], ["S", "4a", 0.3766, 0.0818, 0.1264], ["S", "4a", 0.3762, 0.249, 0.624]], "relaxed_in": "r²SCAN+rVV10", "starting_structure": "a calculated one from the Alexandria database"}, "values": {"formation_energy_with_its_atom_put_in_its_element_eV": 3.29, "element_as": "hcp Cd (space group P6_3/mmc)", "change_of_net_moment_muB": 0.0}, "ground_state": {"method": "r²SCAN+rVV10", "program": "dft", "energy_above_hull_meV_per_atom": 32, "magnetic_order": "none"}, "notes_on_the_results": {"notes": ["With no atom moved, it would take 4.18 eV in a run without spin, and perhaps far less with spin.", "Relaxing moves the nearest atoms: 4 S by 0.19 to 0.71 Å inwards. The distances that shorten by 0.4 Å or more, to under 3.6 Å, are 1 S–S from 4.13 to 2.09 Å and 4 S–S from 4.13 to 3.55 Å. One further Hg atom moves by 0.7 Å.", "The crystal's gap in r²SCAN+rVV10 is 0.33 eV, and the vacancy leaves no level deep in it, and no free electrons or holes.", "A learned potential (PET-OMat) gave DFT its first guess. It also pushed the atoms around this vacancy to look for other minima, and the lowest that it reached in that way led DFT to a higher form. Four further starting structures for DFT had a new bond between two of the vacancy's anions. One of those gave the lowest form. Also relaxed: the same site from a pushed guess, 0.05 eV higher (its largest move is S's 1.05 Å and its shortest new contact is S–S at 2.09 Å); the same site from a starting structure with bonded anions, 0.08 eV higher (its largest move is S's 1.09 Å and its shortest new contact is S–S at 2.09 Å); the same site from its first guess, 0.27 eV higher (its largest move is S's 0.28 Å).", "The remaining notes are on the crystal's structure and ground state.", "In r²SCAN+rVV10, a gap as narrow as this crystal's is often half the real one, or less."]}, "run_times": {"this_property": ["The learned potential PET-OMat, relaxations of a supercell with a vacancy (59 atoms, 1 defect position): 49 s on 16 vCPUs (AMD EPYC).", "r²SCAN+rVV10 relaxation in a fixed cell, 7 runs (9 k-points): from 49 s (59 atoms, 4 steps) to 1.9 min (59 atoms, 12 steps) on 16 vCPUs (AMD EPYC), summing to 8.9 min.", "r²SCAN+rVV10 single point, 17 runs: from 16 s (12 atoms, 150 k-points) to 81 s (59 atoms, 30 k-points) on 16 vCPUs (AMD EPYC), summing to 16 min.", "r²SCAN+rVV10 single point (12 atoms, 45 k-points): 14 s on 4 vCPUs (AMD EPYC).", "Together these used 6.9 vCPU-hours.", "Its runs, timed or not, include those on the perfect crystal, but not any shared ones behind its element's energy."]}}